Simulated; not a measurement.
{"formula": "SrLaON", "space_group": "P4/mmm", "property": "infrared spectrum", "method": {"name": "r²SCAN, from the harmonic vibrations at Γ and the Born charges", "program": "dft", "known_error": "In our tests of r²SCAN on 200 measured infrared and Raman lines of 41 crystals, half of the frequencies were within 1.6% and nine in ten within 7%, soft ones worst, but no intensity was compared with a measurement."}, "notes": ["Only a few kinds of bond are examined in naming a mode's motion, so it may also stretch others.", "The lines are at their harmonic, transverse frequencies, and a negative one is imaginary. Stability away from Γ wasn't calculated. Intensities are areas, averaged over directions and for a mole of the formula as it's written. A relative one has the largest as 100. Brackets give the direction of the field that is absorbed. Only the main shares of the kinetic energy are given."], "caution": "Some of these results are doubtful; see the notes after them.", "structure": {"cell": {"a": 3.692, "c": 5.273}, "sites": [["Sr", "1a", 0, 0, 0], ["La", "1d", 0.5, 0.5, 0.5], ["O", "1c", 0.5, 0.5, 0], ["N", "1b", 0, 0, 0.5]], "relaxed_in": "r²SCAN", "starting_structure": "a calculated one from the Open Quantum Materials Database"}, "values": {"infrared_active_lines": 6, "strongest_line_cm-1": null, "as_calculated_for_the_unstable_structure": {"strongest_line_cm-1": null, "its_intensity_km_per_mol": null, "total_intensity_km_per_mol": 6278, "highest_polar_longitudinal_frequency_cm-1": 479, "lines": [{"frequency_cm-1": -146, "symmetry": "Eu (⊥ c)", "relative_intensity": 100, "raman_active": false, "kinetic_energy": "N 87%", "motion": "stretches La–N"}, {"frequency_cm-1": -42, "symmetry": "A2u (∥ c)", "relative_intensity": 30, "raman_active": false, "kinetic_energy": "O 59%, La 22%, N 18%"}, {"frequency_cm-1": 123, "symmetry": "Eu (⊥ c)", "relative_intensity": 2, "raman_active": false, "kinetic_energy": "Sr 61%, La 33%"}, {"frequency_cm-1": 195, "symmetry": "A2u (∥ c)", "relative_intensity": 7, "raman_active": false, "kinetic_energy": "Sr 61%, La 19%, N 18%"}, {"frequency_cm-1": 233, "symmetry": "Eu (⊥ c)", "relative_intensity": 10, "raman_active": false, "kinetic_energy": "O 92%", "motion": "stretches Sr–O"}, {"frequency_cm-1": 292, "symmetry": "A2u (∥ c)", "relative_intensity": 0, "raman_active": false, "kinetic_energy": "N 58%, O 33%"}]}}, "ground_state": {"method": "r²SCAN", "program": "dft", "energy_above_hull_meV_per_atom": 41, "magnetic_order": "none"}, "notes_on_the_results": {"notes": ["By symmetry, the optical modes are 3A2u + 3Eu, seen in infrared spectra alone.", "The mode at 146i cm⁻¹ would give the strongest line if its frequency were real. No line or strength counts as a value, since the structure is unstable.", "The Born charges, as means over directions and each element's atoms, are 2.55 for Sr, 4.55 for La, −2.66 for O and −4.44 for N. A line's dipole needn't follow from the mean Born charges, since their principal values run from −3.38 to −2.30 for O and from −5.06 to −3.18 for N.", "An imaginary frequency means that in r²SCAN the crystal would distort along that vibration. Moving the atoms along the vibration at 146i cm⁻¹ would lower the space group to Amm2 or Pmm2, or further, depending on how its components are combined.", "The remaining notes are on the crystal's structure and ground state.", "At its size, the gap in r²SCAN is typically 20 to 40% too narrow, by our tests, and can be under half the real one."]}, "run_times": {"this_property": ["r²SCAN DFPT Γ-point phonons, permittivity and Born charges with their ground state (4 atoms, 490 k-points, 1,183-point k-mesh for the density and further k-points of its own for the field's response): 25 s on 16 vCPUs (Intel Xeon)."]}}